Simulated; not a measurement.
{"fragment": "cyclo[CH2CH2CH2CH2CHCH]", "formula": "C6H10", "face": "CsCl-type RuSi(110)", "about": "Part of a network of reactions for the thermal atomic layer deposition of RuSi on itself. The slab was cut from the crystal at rev-vdW-DF2's lattice (a = 2.931 Å), and is 6.3 Å thick, with its lowest 50% of atoms held and Ru and Si outermost. In rev-vdW-DF2 it had the lowest surface energy of 8 endings of 5 low-index faces that aren't polar, each in its smallest cell, at chemical potentials midway between those of the film's equilibria with its two neighbouring solids. In rev-vdW-DF2's tests of this slab with Cl, CO and an adatom, a finer k-mesh than the energies' moved an energy of adsorption by up to 0.03 eV (1.5%), a wider cell (where the site was the same) by 0.02 eV (1.1%), and more held layers by 0.04 eV (2.2%), where the percentages are of those energies' mean size. The film is taken to be this form of the crystal, though it may grow in another, or be amorphous.", "method": "Plane-wave PAW DFT. rev-vdW-DF2 made the structures and vibrations, from starts that learned potentials proposed, and r²SCAN+rVV10, optB88-vdW and RPBE are single points on those structures. optB88-vdW is close kin to rev-vdW-DF2, so their agreement shows little, and RPBE has no dispersion, so it binds large fragments too weakly. A star marks what is adsorbed. Each fragment is alone in its cell on a clean face, where a film that grows is crowded and rough. Energies are electronic, with no zero-point energy unless they say so. The slab is Ru32Si32, with its lowest 32 atoms held, in a cell of 0.97 nm² by 25 Å, with a dipole correction. Its k-mesh is 2×2 shifted for structures and 3×3 for energies, which are extrapolated from a Gaussian smearing of 0.2 eV. Each energy had a search for lower electronic states. rev-vdW-DF2's also tested for a magnet, and the other methods have spin only where it found one. Free molecules and solids were relaxed in rev-vdW-DF2 too, in cells and meshes of their own, and each method has one cutoff for them and the slab. Atoms count as bonded within 1.22 times the sum of their covalent radii plus 0.1 Å, and hollows of different stacking aren't told apart. Wavenumbers are with the slab held still, so by the reduced mass the stretch of a bond to one of its atoms is too low, by up to about half where that atom is much the lighter.", "search": "The learned potential PET-MAD relaxed 112 starts, which were made by docking it at random sites. It then tried 96 changes to the lowest. Another learned potential relaxed 144 more starts. DFT relaxed 5 of the proposed structures.", "known_errors": ["Against 9 binding energies of H, O and small molecules on Ru, Rh and Ir, derived from measurements, the mean absolute error was 0.33 eV (29% of the mean size) in rev-vdW-DF2, 0.49 (43%) in r²SCAN+rVV10, 0.33 (29%) in optB88-vdW and 0.29 (25%) in RPBE. In rev-vdW-DF2, all of them were too strong. RPBE's error is mostly that of NH₃ and two alkanes, which it binds too weakly or not at all. In rev-vdW-DF2, 7 differences between them of over 0.2 eV (0.61 on average) were 25% off, and 100% had the right sign. So rev-vdW-DF2 missed our pass mark (0.2 eV and 25%, with differences under 50% off and 85% right in sign). Trends between faces are barely tested. No measured case had a halogen, a precursor or a large ligand, or was on Mo or a compound.", "A random 75 early fragments were searched again, about three times as hard and from another seed. In rev-vdW-DF2 that found a state over 0.1 eV lower (3% of a mean formation energy) in 6 of them, by at most 0.8 eV. The larger ones among them had had about 50 to 65 starts on PET-MAD, where later ones have 112."], "adsorption_energy_eV": {"reaction": "cyclo[CH2CH2CH2CH2CHCH](g) → cyclo[CH2CH2CH2CH2CHCH]*", "rev-vdW-DF2": -0.93, "r²SCAN+rVV10": -1.04, "optB88-vdW": -0.92, "RPBE": 0.31, "range": "1.35 eV, 169% of their mean size (0.12 eV without RPBE)", "signs": "differ, but only by RPBE's"}, "formation_energy_eV": {"reaction": "6 CH4(g) → cyclo[CH2CH2CH2CH2CHCH]* + 7 H2(g)", "rev-vdW-DF2": 4.3, "r²SCAN+rVV10": 4.88, "optB88-vdW": 4.29, "RPBE": 6.33, "range": "2.04 eV, 41% of their mean size (0.59 eV without RPBE)", "signs": "agree"}, "desorption": {"about": "Whole, by detailed balance with an ideal gas, assuming that every collision sticks with no barrier, on 15 sites a nm². It may react sooner. The adsorbate's atoms vibrate harmonically on a rigid slab, with imaginary modes and those under 50 cm⁻¹ raised to that, which understates the entropy of what is loosely bound.", "°C": [200, 300, 400], "rev-vdW-DF2_zero_point_change_on_adsorbing_eV": 0.01, "free_energy_of_adsorption_at_10_Pa_eV": {"rev-vdW-DF2": [0.37, 0.63, 0.89], "r²SCAN+rVV10": [0.26, 0.52, 0.78], "optB88-vdW": [0.38, 0.64, 0.9]}, "log10_rate_constant_per_s": {"rev-vdW-DF2": [7.9, 9.4, 10.5], "r²SCAN+rVV10": [6.7, 8.5, 9.7], "optB88-vdW": [8.0, 9.5, 10.6], "range": [1.3, 1.0, 0.9]}, "unbound_at_this_structure_or_too_weakly_bound_for_a_rate_in": ["RPBE"]}, "in_rev-vdW-DF2": {"bonded": "C to 1 Ru (×2)", "bonds_to_the_slab_Å": {"C1–Ru(s)": [2.34], "C3–Ru(s)": [2.37]}, "own_bonds_Å": {"C1–C3": 1.4, "C3–C5": 1.51, "C5–C8": 1.53, "C8–C11": 1.53, "C1–C14": 1.52, "C11–C14": 1.53}, "bader_charge_e": -0.06, "bader_charges_e": {"C1": -0.12, "C3": -0.11, "C5": 0.04, "C8": 0.04, "C11": 0.05, "C14": 0.04}, "work_function_eV": {"clean": 5.14, "with_it": 4.26}, "d_band_centre_of_the_bonded_atoms_when_clean_eV": -1.33, "largest_move_of_a_slab_atom_Å": 0.23, "wavenumbers_cm-1": "54 63 79 121 151 179 305 311 406 446 498 643 776 782 812 857 869 892 942 987 1024 1049 1070 1101 1136 1197 1221 1247 1290 1304 1320 1332 1350 1378 1404 1431 1437 1462 2700 2887 2900 2909 2916 2966 2968 2972 2995 3030", "poses_and_their_eV_above_it_on_the_structures_mesh": [["C to 1 Ru (×2)", 0.0], ["C to 1 Ru (×2)", 0.03], ["C to 1 Ru (×2)", 0.05], ["no bond to the slab", 0.32]], "structure_Å": "C1 0.00 0.00 2.30; H2 -1.07 0.24 2.34; C3 0.34 -1.36 2.34; H4 -0.49 -2.07 2.32; C5 1.57 -1.86 3.08; H6 1.18 -2.37 3.98; H7 2.10 -2.64 2.51; C8 2.54 -0.76 3.50; H9 3.19 -0.46 2.65; H10 3.23 -1.15 4.27; C11 1.80 0.48 4.01; H12 2.51 1.24 4.36; H13 1.16 0.21 4.87; C14 0.93 1.05 2.89; H15 0.34 1.92 3.23; H16 1.62 1.46 2.11; Ru(s) 0.31 -0.67 0.08"}, "run_times": ["a search for a fragment's poses with the learned potential PET-MAD (80 atoms): 362 s on 16 vCPUs (AMD EPYC).", "relaxations with a learned potential, and not DFT (80 atoms): 25 s on one shared H100.", "rev-vdW-DF2 relaxation of a slab, 6 runs (64 to 80 atoms): 22 to 238 s each on 16 vCPUs (AMD EPYC, Intel Xeon).", "rev-vdW-DF2 single point on a slab, with a search for lower electronic states, 3 runs (64 to 80 atoms): 13 to 164 s each on 16 vCPUs (AMD EPYC).", "r²SCAN+rVV10 single point on a slab, with a search for lower electronic states, 2 runs (64 to 80 atoms): 79 to 173 s each on 16 vCPUs (AMD EPYC).", "optB88-vdW single point on a slab, with a search for lower electronic states, 2 runs (64 to 80 atoms): 22 to 53 s each on 16 vCPUs (AMD EPYC).", "RPBE single point on a slab, with a search for lower electronic states, 2 runs (64 to 80 atoms): 19 to 34 s each on 16 vCPUs (AMD EPYC).", "rev-vdW-DF2 force constants of an adsorbate by finite differences in the DFT code, 3 runs (80 atoms): 274 to 641 s each on 16 vCPUs (AMD EPYC)."]}